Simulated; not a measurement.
{"formula": "Y2Au4AlSi3", "space_group": "P-4m2", "property": "Bader charges", "method": {"name": "r²SCAN, with Bader's analysis of the density", "program": "our DFT code", "known_error": "In our tests on over 100 crystals, our DFT code's and VASP's mean charges of an element differed by 0.01 e in the median, and by about 0.3 e at most, in perchlorates, where our DFT code's match a calculation with all the electrons."}, "notes": ["Sites are numbered by element in the order of the structure's list, and are given only where an element's atoms differ by 0.05 e or more.", "A Bader charge is not an oxidation state: in a salt it's usually smaller, and in an alloy it also counts how the atoms share the space.", "Our own script averages the atoms' charges, and gives any maximum of the density on a bond between two like atoms of a non-metal or metalloid to those atoms.", "Electrons between the atoms, as in an electride, count as an atom's unless the density has a maximum there.", "The values leave out spin–orbit coupling."], "structure": {"cell": {"a": 4.14, "c": 10.84}, "sites": [["Y", "2g", 0, 0.5, 0.2347], ["Au", "1a", 0, 0, 0], ["Au", "1b", 0.5, 0.5, 0], ["Au", "2g", 0, 0.5, 0.6389], ["Al", "1c", 0.5, 0.5, 0.5], ["Si", "1d", 0, 0, 0.5], ["Si", "2g", 0, 0.5, 0.8618]], "relaxed_in": "r²SCAN", "starting_structure": "a calculated one from the Alexandria database"}, "values": {"mean_charges_e": {"Y": 1.79, "Au": -1.57, "Al": 1.9, "Si": 0.26}, "charges_of_unlike_sites_e": {"Au1": -0.95, "Au2": -0.94, "Au3": -2.18}, "mean_basin_volumes_Å3": {"Y": 15.7, "Au": 25.2, "Al": 7.3, "Si": 15.5}}, "ground_state": {"method": "r²SCAN", "program": "our DFT code", "energy_above_hull_meV_per_atom": 12, "magnetic_order": "none"}, "run_times": {"this_property": ["Our DFT code, r²SCAN single point with Bader charges (10 atoms, 486 k-points): 32 s on 4 vCPUs (AMD EPYC)."]}}